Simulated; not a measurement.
{"formula": "NiCu6Au5", "space_group": "Cmmm", "property": "optical response and colour of a metal", "method": {"name": "r²SCAN", "program": "dft", "known_error": "In our tests on 21 metals, its reflectance near 633 nm missed the measured one by 4 percentage points in the median, but by 19 to 28 in copper, TiN and AuAl₂, and in an earlier test by 38 in VN."}, "notes": ["The spectrum is that of independent particles, without local fields or spin–orbit coupling. The free electrons' damping isn't calculated, but taken as 0.1 eV. The transitions between bands are smeared by 0.1 eV, and their lifetimes, which would smooth peaks and dips, are left out.", "A reflectance is a flat surface's at normal incidence, and the colour is that of its mirror reflection in daylight. They and ε are means over polarisations. The film is free-standing and has that mean ε, and the sunlight is AM1.5G. The sphere is far smaller than the wavelength, and a value for a range is a mean over photon energy.", "r²SCAN puts the filled d bands of Cu and Au too high, so any transitions from them begin too low, in a true metal by some tenths of an eV.", "The lowest plasmon is taken as the first energy at which ε₁ rises through zero with an ε₂ under 2, or under 5 if that zero is sharp."], "structure": {"cell": {"a": 3.914, "b": 11.767, "c": 7.264}, "sites": [["Ni", "2a", 0, 0, 0], ["Cu", "4l", 0, 0.5, 0.2425], ["Cu", "8n", 0, 0.1616, 0.2418], ["Au", "2d", 0, 0, 0.5], ["Au", "4i", 0, 0.3393, 0], ["Au", "4j", 0, 0.3324, 0.5]], "relaxed_in": "r²SCAN", "starting_structure": "a calculated one from the Alexandria database"}, "values": {"unscreened_plasma_energy_of_free_electrons_eV": 6.77, "least_unscreened_plasma_energy_over_polarisations_eV": 6.48, "polarisation_of_plasmon_and_onset": "along c", "lowest_plasmon_eV": null, "interband_onset_eV": null, "reflectance_percent": {"450 nm": 55, "550 nm": 64, "633 nm": 71, "650 nm": 71}, "permittivity_at_633_nm": {"ε1": -12, "ε2": 12}, "interband_ε2": {"0.5 eV": 33, "0.75 eV": 48, "1 eV": 41, "1.25 eV": 25, "1.5 eV": 16, "2 eV": 11, "3 eV": 7.8, "5 eV": 5.1}, "plasmonic_quality_−ε1/ε2_at_633_nm": 1.0, "colour_CIELAB": {"L*": 84, "a*": 1, "b*": 9, "C*": 9}, "sunlight_absorbed_by_an_opaque_piece_percent": 27, "daylight_through_a_10_nm_film_percent": 34, "width_of_hyperbolic_range_eV": 0.0, "absorption_of_a_small_sphere_in_water_um2_per_um3": {"400 to 700 nm": 24, "700 to 1350 nm": 3.1}, "mean_interband_ε2_from_800_to_2500_nm": 34}, "ground_state": {"method": "r²SCAN", "program": "dft", "energy_above_hull_meV_per_atom": 22, "magnetic_order": "none"}, "notes_on_the_results": {"notes": ["The free electrons' plasma energy is 6.77 eV (6.5 along a, 6.6 along b and 7.2 along c). The plasmon is given for light polarised along c, where the crystal conducts best. That polarisation's ε₁ first rises through zero at 5.92 eV, but with an ε₂ of 4.2 that is too damped to count as a plasmon. With such a loss a zero counts only if its width is under a fifth of its energy, and this one's width is more than that energy. That polarisation has no plasmon up to 24 eV.", "For light polarised along c, the ε₂ of the transitions between bands is already over 1 at 0.3 eV, the lowest energy that is looked at, so no onset is given.", "The absorption of a small sphere of it in water has no strong, clear peak between 0.5 and 5 eV, but rises to 86 μm² per μm³ by 5 eV. The sphere's plasmon needs ε₁ near −3.5 and a small ε₂.", "From 5.93 eV to 7.38 eV, ε₁ is negative for one polarisation and positive for another. But to count as hyperbolic it has to be larger in size than ε₂ in both, and no such range is 0.05 eV wide. Within that stretch it comes nearest at 6.27 eV, where ε is −0.35 + 3.9i along a, −0.27 + 4.0i along b and 0.36 + 4.1i along c."]}, "run_times": {"this_property": ["r²SCAN single point with independent-particle optics (12 atoms, 400 k-points, 174 bands, k·p interpolation between the k-points): 2.6 min on 4 vCPUs (AMD EPYC)."]}}